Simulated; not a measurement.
{"formula": "La3IrAs", "space_group": "Cmcm", "property": "plasma frequency and Fermi velocity", "method": {"name": "r²SCAN+rVV10", "program": "The DFT code and BoltzTraP2 26.3.1", "known_error": "In our tests on 28 metals, its plasma frequencies missed the measured ones by 13% in the median and were mostly too high, most of all in the magnets Fe and FeSn, at 1.7 and 2.6 times the measured."}, "notes": ["BoltzTraP2 interpolated the bands from 2247 irreducible k-points. The sums over the Fermi surface are at 300 K, without spin–orbit coupling. The plasma frequency is Drude's, unscreened. All electrons are taken to have one mean free path λ, which isn't calculated. Correlations that make electrons heavier are left out.", "These are the figures of the magnetic order that is given, and can change much with that order."], "caution": "The crystal's structure or ground state is in some doubt; see the notes after the results.", "structure": {"cell": {"a": 4.236, "b": 13.087, "c": 10.538}, "sites": [["La", "4c", 0, 0.0776, 0.25], ["La", "8f", 0, 0.3567, 0.0583], ["Ir", "4a", 0, 0, 0], ["As", "4c", 0, 0.7505, 0.25]], "relaxed_in": "r²SCAN+rVV10", "starting_structure": "a calculated one from the Open Quantum Materials Database"}, "values": {"plasma_frequency_eV": 2.4, "rms_fermi_velocity_1e5_m_per_s": 3.01, "resistivity_times_mean_free_path_1e-16_ohm_m2": 28.0, "lowest_plasma_frequency_eV": 2.03, "highest_plasma_frequency_eV": 2.82, "resistivity_times_mean_free_path_along_best_axis_1e-16_ohm_m2": 21.5, "resistivity_times_mean_free_path_along_worst_axis_1e-16_ohm_m2": 37.7, "spin_polarisation_of_current_percent": -10}, "ground_state": {"method": "r²SCAN+rVV10", "program": "dft", "energy_above_hull_meV_per_atom": 112, "magnetic_order": "ferromagnetic", "kind_of_order_is_decided_in_this_method": false}, "notes_on_the_results": {"notes": ["The plasma frequency is 2.82 eV along c, 2.27 along a and 2.03 along b, with a root mean square of 2.40.", "The resistivity times λ is 21.5 × 10⁻¹⁶ Ω m² along c, 29.2 along a and 37.7 along b, with a harmonic mean of 28.0.", "The mean plasma frequency is 1.61 eV for the majority spin and 1.77 eV for the minority spin, which add in squares. In these sums the two spins have 0.38 and 0.32 states per eV and atom, with root-mean-square velocities of 2.75 and 3.29 × 10⁵ m/s. With one relaxation time, the current's spin polarisation is 10%, in favour of the minority spin.", "The remaining notes are on the crystal's structure and ground state.", "The magnetic order is undecided, since no order with opposed spins was tried. DFT often gives a metal weak moments that the real one lacks, so this one's may not be real."]}, "run_times": {"this_property": ["r²SCAN+rVV10 single point with band energies, 12 runs (10 atoms, 288 k-points, spin-polarised): from 31 s (bands at 66 k-points) to 3.8 min (bands at 749 k-points) on 16 vCPUs, summing to 26 min.", "BoltzTraP2, band interpolation and Boltzmann transport, 5 runs (10 atoms): from 3 s (12 bands, 66 irreducible k-points) to 40 s (13 bands, 2,247 irreducible k-points) on 4 vCPUs (AMD EPYC), summing to 62 s.", "Together these used 6.9 vCPU-hours."]}}